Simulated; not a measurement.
{"formula": "Y2MgIn", "space_group": "Fm-3m", "property": "optical response and colour of a metal", "method": {"name": "r²SCAN", "program": "dft", "known_error": "In our tests on 21 metals, its reflectance near 633 nm missed the measured one by 4 percentage points in the median, but by 19 to 28 in copper, TiN and AuAl₂, and in an earlier test by 38 in VN."}, "notes": ["The spectrum is that of independent particles, without local fields or spin–orbit coupling. The free electrons' damping isn't calculated, but taken as 0.1 eV. The transitions between bands are smeared by 0.1 eV, and their lifetimes, which would smooth peaks and dips, are left out.", "A reflectance is a flat surface's at normal incidence, and the colour is that of its mirror reflection in daylight. They and ε are means over polarisations. The film is free-standing and has that mean ε, and the sunlight is AM1.5G. The sphere is far smaller than the wavelength, and a value for a range is a mean over photon energy.", "The lowest plasmon is taken as the first energy at which ε₁ rises through zero with an ε₂ under 2, or under 5 if that zero is sharp. The strongest peak of energy loss can lie far higher. Over 8 eV ε₁ often grazes zero, so the plasmon can be many eV wide, and another zero could have counted. Its energy hasn't been tested against measurement."], "structure": {"cell": {"a": 7.52}, "sites": [["Y", "8c", 0.25, 0.25, 0.25], ["Mg", "4a", 0, 0, 0], ["In", "4b", 0.5, 0.5, 0.5]], "relaxed_in": "r²SCAN", "starting_structure": "a calculated one from the Open Quantum Materials Database"}, "values": {"unscreened_plasma_energy_of_free_electrons_eV": 2.83, "lowest_plasmon_eV": 12.22, "interband_onset_eV": 0.56, "reflectance_percent": {"450 nm": 55, "550 nm": 53, "633 nm": 56, "650 nm": 55}, "permittivity_at_633_nm": {"ε1": 1.2, "ε2": 25}, "interband_ε2": {"0.5 eV": 0.21, "0.75 eV": 28, "1 eV": 24, "1.25 eV": 36, "1.5 eV": 28, "2 eV": 24, "3 eV": 13, "5 eV": 4.7}, "colour_CIELAB": {"L*": 79, "a*": 2, "b*": 0, "C*": 2}, "sunlight_absorbed_by_an_opaque_piece_percent": 45, "daylight_through_a_10_nm_film_percent": 22, "absorption_of_a_small_sphere_in_water_um2_per_um3": {"400 to 700 nm": 15, "700 to 1350 nm": 4.2}, "mean_interband_ε2_from_800_to_2500_nm": 25}, "ground_state": {"method": "r²SCAN", "program": "dft", "energy_above_hull_meV_per_atom": 0, "magnetic_order": "none"}, "notes_on_the_results": {"notes": ["The mean ε₁ first rises through zero at 0.46 eV, but with an ε₂ of 7.8 that is too damped to count as a plasmon. The lowest zero that is sharp, or has little loss, is the plasmon at 12.22 eV.", "Up to 8 eV, the mean ε₂ of the transitions between bands has local peaks of 36 at 1.3 eV and 6.7 at 6.2 eV. It first reaches 1 at 0.56 eV. A clear window, in which it stays under 1 just above the plasmon, is looked for only where the plasmon lies under 5 eV.", "The absorption of a small sphere of it in water has no strong, clear peak between 0.5 and 5 eV, but rises to 100 μm² per μm³ by 5 eV. The sphere's plasmon needs ε₁ near −3.5 and a small ε₂."]}, "run_times": {"this_property": ["r²SCAN single point with independent-particle optics (4 atoms, 8×8×8 k-mesh, 40 empty bands, k·p interpolation between the k-points): 56 s on 4 vCPUs (AMD EPYC)."]}}